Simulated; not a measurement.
{"formula": "Sr3Ge2B6O16", "space_group": "P-1", "property": "band gap", "method": {"name": "HSE06, without phonons or spin–orbit coupling, but for the values that name the coupling", "program": "dft"}, "notes": ["HSE06's band edges were sought on its k-mesh, at points where the ground state's bands lie at or near their edges, and where its own levels pointed to a narrower gap. So a place that symmetry doesn't fix is usually taken from those bands, and is only rough.", "Coordinates of k are in the reciprocal axes of the conventional cell."], "values": {"band_gap_eV": 6.61, "gap_type": "indirect", "valence_top_at": "near k = (−0.37, 0.11, 0.24)", "conduction_bottom_at": "Γ", "least_direct_gap_eV": 6.73, "least_direct_gap_at": "Γ", "band_gap_with_spin_orbit_eV": 6.61}, "structure": {"cell": {"a": 5.005, "b": 7.344, "c": 8.482, "alpha": 76.51, "beta": 77.21, "gamma": 89.74}, "sites": [["Sr", "1a", 0, 0, 0], ["Sr", "2i", 0.0968, 0.593, 0.7575], ["Ge", "2i", 0.2991, 0.1856, 0.553], ["B", "2i", 0.2706, 0.7422, 0.3043], ["B", "2i", 0.46, 0.3116, 0.9606], ["B", "2i", 0.461, 0.0902, 0.2409], ["O", "2i", 0.0293, 0.3075, 0.6406], ["O", "2i", 0.1869, 0.3216, 0.9884], ["O", "2i", 0.2662, 0.1829, 0.3534], ["O", "2i", 0.2934, 0.9641, 0.6886], ["O", "2i", 0.3307, 0.9347, 0.2044], ["O", "2i", 0.3749, 0.6112, 0.1974], ["O", "2i", 0.387, 0.704, 0.4541], ["O", "2i", 0.4089, 0.7722, 0.9147]], "relaxed_in": "r²SCAN", "starting_structure": "a measured one from the Crystallography Open Database"}, "ground_state": {"method": "r²SCAN", "program": "dft", "energy_above_hull_meV_per_atom": 0, "band_gap_eV": 5.37, "magnetic_order": "none"}, "notes_on_the_results": {"notes": ["Spin–orbit coupling doesn't change the gap in r²SCAN on this structure, and so is taken not to change HSE06's."], "on_the_method": {"known_error": "In our tests on 19 crystals other than halides to which it gave over 6 eV, HSE06 missed the measured gap, mostly an edge of absorption, by 0.65 eV on average, and was usually too narrow."}}, "run_times": {"this_property": ["HSE06 single point with band energies (27 atoms, 24 k-points, bands at 1 k-point): 1.8 min on 16 vCPUs (Intel Xeon).", "r²SCAN+SOC single point with band energies (27 atoms, 36 k-points, with a search for the band edges): 25 min on 16 vCPUs (AMD EPYC).", "Together these used 7.0 vCPU-hours.", "Of these, the runs added for a study of the band edges with spin–orbit coupling used 6.6 vCPU-hours."]}}